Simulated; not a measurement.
{"formula": "Mg2Ir5GaB2", "space_group": "P4/mbm", "property": "surface energy and work function", "of": {"face": "(2 1 0)", "terminations": ["Ir2B2, with Ir at 0.26 Å beneath it as cut", "Mg, with Mg at 0.62 Å and Ir3Ga at 0.74 Å beneath it as cut"]}, "method": {"name": "r²SCAN on a slab", "program": "dft", "known_error": "In our r²SCAN tests, work functions were 0.2 eV too low on average and up to 0.7 (37 faces of 16 crystals), and five elements' mean surface energies within 21% of measurement; compounds' are untested."}, "notes": ["The surface stress is rough: in our test on one face of a metal, it went from 0.8 to 1.9 N/m with the mesh and the thickness.", "The cut breaks 22.8 Mg–Ir (2.76 to 2.94 Å), 13.0 Ir–Ir (2.77 to 3.01 Å), 9.8 Ir–Ga (2.58 Å), 9.8 Mg–B (2.63 to 2.88 Å) and 6.5 Ir–B (2.16 to 2.22 Å) bonds per nm², for the two new faces together.", "The slab's two sides differ, so its energy and stress are their means, and any pair of numbers is in the order of the terminations.", "The slab is bare and stoichiometric. A learned potential (PET-OMat) chose its cut and starting positions, from which r²SCAN relaxed it, with its middle held. A reconstruction may have been missed, and no other thickness was tried.", "The values leave out spin–orbit coupling."], "caution": "Some of these results are doubtful; see the notes after them.", "structure": {"cell": {"a": 9.399, "c": 2.926}, "sites": [["Mg", "4g", 0.1762, 0.6762, 0], ["Ir", "2c", 0, 0.5, 0.5], ["Ir", "8j", 0.0717, 0.2147, 0.5], ["Ga", "2a", 0, 0, 0], ["B", "4g", 0.3742, 0.8742, 0]], "relaxed_in": "r²SCAN", "starting_structure": "a calculated one from the Materials Project", "slab": {"atoms": 60, "thickness_A": 12.6, "surface_cell": {"a": 2.93, "b": 21.02, "gamma": 90.0}}}, "values": {"mean_surface_energy_J_per_m2": 2.19, "work_function_eV": [5.17, 4.33], "mean_tensile_surface_stress_averaged_over_directions_N_per_m": 1.6, "outer_atoms_move_out_from_slab_middle_A": [{"Ir": -0.21, "B": {"least": -0.44, "greatest": -0.32}}, {"Mg": -0.24}]}, "ground_state": {"method": "r²SCAN", "program": "dft", "energy_above_hull_meV_per_atom": 0, "magnetic_order": "none"}, "notes_on_the_results": {"notes": ["The final run, on a finer mesh than the relaxation's, leaves forces of up to 0.10 eV/Å, so the moves are rough.", "Another cut of this face gives 2.18 J/m², as the mean of its two sides."]}, "run_times": {"this_property": ["The learned potential PET-OMat, first guess at the structure, which DFT may not use (20 atoms): 9 s on 4 vCPUs (AMD EPYC).", "The learned potential PET-OMat, screening and relaxations of candidate slabs, 3 runs (at most 112 atoms): from 38 s (1 face) to 3.7 min (9 faces) on 16 vCPUs (AMD EPYC), summing to 5.8 min.", "r²SCAN relaxation in a fixed cell, 5 runs (cell with vacuum): from 53 s (40 atoms, 39 k-points, 5 steps) to 4.0 min (60 atoms, 26 k-points, 7 steps) on 16 vCPUs, summing to 9.3 min.", "r²SCAN relaxation in a fixed cell (60 atoms, 26 k-points, cell with vacuum, 5 steps): 8 s on one H100 GPU.", "r²SCAN single point, 5 runs: from 36 s (20 atoms, 950 k-points) to 4.4 min (60 atoms, 57 k-points, cell with vacuum) on 16 vCPUs, summing to 10 min.", "r²SCAN single point, 2 runs: 5 s (40 atoms, 500 k-points) and 7 s (80 atoms, 50 k-points, cell with vacuum) on one H100 GPU.", "r²SCAN single point, 2 runs: 3.0 min (20 atoms, 912 k-points) and 12 min (40 atoms, 114 k-points, cell with vacuum) on 4 vCPUs (Intel Xeon Platinum 8259CL).", "r²SCAN single point (20 atoms, 798 k-points): 7.5 min on 4 vCPUs (AMD EPYC 7571).", "Together these used 8.2 vCPU-hours and 20 s of an H100.", "These runs were for 6 cuts of its faces together."]}}